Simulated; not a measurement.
{"formula": "La2Ir3CuGe4", "space_group": "P-4m2", "property": "orbital make-up of the electronic states", "method": {"name": "r²SCAN, with Löwdin's projections of the states", "program": "our DFT code", "known_error": "In our tests on 61 crystals, our DFT code and VASP agreed within 0.05 eV on a centre and 1 point on a share nine times in ten, but another choice of orbitals often changes a share by 10 to 60% of itself, and typically moves a centre by 0.1 eV, or by 0.3 for an early metal's d and 0.7 for a metal's p."}, "notes": ["Our DFT code projects the states on free atoms' orbitals, made orthogonal by Löwdin's method, and our own script averages over energy, so counts and shares are approximate.", "A shell's centre is the mean energy of the middle 80% of its filled states, over all its element's atoms, and its marks are the means around their 10% and 90% points. Its count includes its share of the bonds, so a formally empty shell has one too.", "Energies are from the Fermi level, and states are counted down to −12 eV, or −17 for La 5d, Ge 4s and Ge 4p. A shell may have gaps between its marks, so its centre is a mean and needn't be a level. Weight in a distant band can pull a mark far out, and the centre too.", "Densities of states are of both spins, and are converged to about 5%, except beside narrow peaks and in dips. Those at the Fermi level are averaged over about 0.1 eV, so beside a steep edge they take in its tail.", "The rest of the states lies in shells that aren't named, such as most elements' outer s, or in no orbital, as between the atoms. Most metals' empty p shells aren't projected on, so their neighbours' counts and shares take in part of that weight.", "The d shell of La is wide enough to take in part of the neighbours' states, so its weight in the filled states and at the Fermi level can be too high.", "The f shell of La is empty in the free atom, so its count is mixed in from other states, and its weight in the filled states and at the Fermi level depends much on the projection.", "These states are calculated without spin–orbit coupling, which would split Ir 5d."], "values": {"filled_shells": {"La 5d": {"electrons_per_atom": 2.2, "centre_eV": -2.78, "lower_mark_eV": -8.3, "upper_mark_eV": -0.3}, "La 4f": {"electrons_per_atom": 0.2, "centre_eV": -1.92, "lower_mark_eV": -5.2, "upper_mark_eV": -0.2}, "Ir 5d": {"electrons_per_atom": 8.1, "centre_eV": -2.84, "lower_mark_eV": -5.1, "upper_mark_eV": -1.0}, "Cu 3d": {"electrons_per_atom": 9.7, "centre_eV": -3.34, "lower_mark_eV": -4.3, "upper_mark_eV": -2.4}, "Ge 4s": {"electrons_per_atom": 1.4, "centre_eV": -9.19, "lower_mark_eV": -10.7, "upper_mark_eV": -4.0}, "Ge 4p": {"electrons_per_atom": 2.8, "centre_eV": -3.64, "lower_mark_eV": -6.8, "upper_mark_eV": -0.6}}, "states_at_the_fermi_level_per_eV_per_atom": 0.51, "mean_states_per_eV_per_atom_in_ranges_from_the_fermi_level": {"−1.5 to 0 eV": 0.6, "−0.3 to 0 eV": 0.64, "0 to 0.3 eV": 0.5, "0 to 1.5 eV": 0.4}, "shares_at_the_fermi_level_percent": {"Ir 5d": 31, "Ge 4p": 30, "La 5d": 25, "La 4f": 3, "Cu 3d": 2, "Ge 4s": 2, "the rest": 7}, "states_at_the_fermi_level_per_eV_per_atom_of_its_element": {"La 5d": 0.63, "La 4f": 0.077, "Ir 5d": 0.52, "Cu 3d": 0.13, "Ge 4s": 0.025, "Ge 4p": 0.38}}, "structure": {"cell": {"a": 4.323, "c": 10.03}, "sites": [["La", "2g", 0, 0.5, 0.2543], ["Ir", "1a", 0, 0, 0], ["Ir", "2g", 0, 0.5, 0.6255], ["Cu", "1b", 0.5, 0.5, 0], ["Ge", "1c", 0.5, 0.5, 0.5], ["Ge", "1d", 0, 0, 0.5], ["Ge", "2g", 0, 0.5, 0.8711]], "relaxed_in": "r²SCAN", "starting_structure": "a calculated one from the Alexandria database"}, "ground_state": {"method": "r²SCAN", "program": "our DFT code", "energy_above_hull_meV_per_atom": 45, "magnetic_order": "none"}, "notes_on_the_results": {"notes": ["Within 1.5 eV of the Fermi level the density of states, per eV and atom and averaged over about 0.1 eV, is highest (0.74) at −0.30 eV. Within 1.5 eV of the Fermi level it is lowest (0.26) at +1.35 eV."]}, "run_times": {"this_property": ["Our DFT code, r²SCAN single point with density of states (10 atoms, 256 k-points, 1,575-point k-mesh for the density of states): 36 s on 16 vCPUs (AMD EPYC)."]}}